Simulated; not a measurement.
{"fragment": "CNH", "formula": "CHN", "face": "HfSi(210)", "about": "Part of a network of reactions for the thermal atomic layer deposition of HfSi on itself. The slab was cut from the crystal at rev-vdW-DF2's lattice (a = 6.878, b = 3.778, c = 5.234 Å), and is 6.0 Å thick, with its lowest 42% of atoms held and Si outermost. In rev-vdW-DF2 it had the lowest surface energy of 39 endings of 9 low-index faces that aren't polar, each in its smallest cell, at chemical potentials midway between those of the film's equilibria with its two neighbouring solids. In rev-vdW-DF2's tests of this slab with Cl, CO and an adatom, a finer k-mesh than the energies' moved an energy of adsorption by up to 0.004 eV (0.2%), a wider cell (where the site was the same) by 0.009 eV (0.5%), and more held layers by 0.07 eV (4.1%), where the percentages are of those energies' mean size.", "method": "Plane-wave PAW DFT. rev-vdW-DF2 made the structures and vibrations, from starts that learned potentials proposed, and r²SCAN+rVV10, optB88-vdW and RPBE are single points on those structures. optB88-vdW is close kin to rev-vdW-DF2, so their agreement shows little, and RPBE has no dispersion, so it binds large fragments too weakly. A star marks what is adsorbed. Each fragment is alone in its cell on a clean face, where a film that grows is crowded and rough. Energies are electronic, with no zero-point energy unless they say so. The slab is Hf24Si24, with its lowest 20 atoms held, in a cell of 1.07 nm² by 22.5 Å, with a dipole correction. Its k-mesh is 2×2 shifted for structures and 3×3 for energies, which are extrapolated from a Gaussian smearing of 0.2 eV. Each energy had a search for lower electronic states. rev-vdW-DF2's also tested for a magnet, and the other methods have spin only where it found one. Free molecules and solids were relaxed in rev-vdW-DF2 too, in cells and meshes of their own, and each method has one cutoff for them and the slab. Atoms count as bonded within 1.22 times the sum of their covalent radii plus 0.1 Å, and hollows of different stacking aren't told apart. Wavenumbers are with the slab held still, so by the reduced mass the stretch of a bond to one of its atoms is too low, by up to about half where that atom is much the lighter.", "search": "The learned potential PET-MAD relaxed 40 starts, which were made by docking it at random sites. It then tried 16 changes to the lowest. Another learned potential relaxed 96 more starts. DFT relaxed 5 of the proposed structures.", "known_errors": ["Against 9 binding energies of H, O and small molecules on Ru, Rh and Ir, derived from measurements, the mean absolute error was 0.33 eV (29% of the mean size) in rev-vdW-DF2, 0.49 (43%) in r²SCAN+rVV10, 0.33 (29%) in optB88-vdW and 0.29 (25%) in RPBE. In rev-vdW-DF2, all of them were too strong. RPBE's error is mostly that of NH₃ and two alkanes, which it binds too weakly or not at all. In rev-vdW-DF2, 7 differences between them of over 0.2 eV (0.61 on average) were 25% off, and 100% had the right sign. So rev-vdW-DF2 missed our pass mark (0.2 eV and 25%, with differences under 50% off and 85% right in sign). Trends between faces are barely tested. No measured case had a halogen, a precursor or a large ligand, or was on Mo or a compound.", "A random 75 early fragments were searched again, about three times as hard and from another seed. In rev-vdW-DF2 that found a state over 0.1 eV lower (3% of a mean formation energy) in 6 of them, by at most 0.8 eV. The larger ones among them had had about 50 to 65 starts on PET-MAD, where later ones have 112."], "formation_energy_eV": {"reaction": "CH4(g) + NH3(g) → CNH* + 3 H2(g)", "rev-vdW-DF2": 1.57, "r²SCAN+rVV10": 1.88, "optB88-vdW": 1.55, "RPBE": 2.42, "range": "0.87 eV, 47% of their mean size (0.33 eV without RPBE)", "signs": "agree"}, "in_rev-vdW-DF2": {"bonded": "C to 2 Hf and 1 Si; N to 2 Hf", "bonds_to_the_slab_Å": {"C1–Si(s)": [2.01], "C1–Hf(s)": [2.15, 2.32], "N2–Hf(s)": [2.3, 2.39]}, "own_bonds_Å": {"C1–N2": 1.38, "N2–H3": 1.03}, "bader_charge_e": -1.61, "bader_charges_e": {"C1": -0.72, "N2": -1.25, "H3": 0.37}, "work_function_eV": {"clean": 4.4, "with_it": 4.27}, "d_band_centre_of_the_bonded_atoms_when_clean_eV": 1.4, "largest_move_of_a_slab_atom_Å": 0.35, "wavenumbers_cm-1": "273 318 381 417 476 717 1172 1205 3301", "poses_and_their_eV_above_it_on_the_structures_mesh": [["C to 2 Hf and 1 Si; N to 2 Hf", 0.0], ["C to 2 Hf and 1 Si; N to 2 Hf", 0.03], ["C to 2 Hf; N to 1 Hf", 0.09], ["C to 2 Hf; N to 1 Hf", 0.11]], "structure_Å": "C1 0.00 0.00 0.59; N2 0.92 -0.93 1.01; H3 1.34 -0.75 1.93; Si(s) -0.77 -0.90 -1.03; Hf(s) 1.81 0.33 -0.81; Hf(s) -1.11 1.60 -0.30; Hf(s) 1.15 -2.80 -0.31"}, "run_times": ["a search for a fragment's poses with the learned potential PET-MAD (51 atoms): 86 s on 16 vCPUs (Intel Xeon).", "relaxations with a learned potential, and not DFT (51 atoms): 15 s on one shared H100.", "rev-vdW-DF2 relaxation of a slab, 6 runs (48 to 51 atoms): 45 to 149 s each on 16 vCPUs (AMD EPYC, Intel Xeon).", "rev-vdW-DF2 single point on a slab, with a search for lower electronic states, 3 runs (48 to 51 atoms): 25 to 248 s each on 16 vCPUs (AMD EPYC, Intel Xeon).", "r²SCAN+rVV10 single point on a slab, with a search for lower electronic states, 2 runs (48 to 51 atoms): 90 to 94 s each on 16 vCPUs (AMD EPYC).", "optB88-vdW single point on a slab, with a search for lower electronic states, 2 runs (48 to 51 atoms): 45 to 50 s each on 16 vCPUs (AMD EPYC).", "RPBE single point on a slab, with a search for lower electronic states, 2 runs (48 to 51 atoms): 24 to 30 s each on 16 vCPUs (AMD EPYC, Intel Xeon).", "rev-vdW-DF2 force constants of an adsorbate by finite differences in the DFT code (51 atoms): 200 s on 16 vCPUs (AMD EPYC)."]}